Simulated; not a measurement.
{"formula": "Ta3Rh7", "space_group": "C2/m", "property": "Bader charges", "method": {"name": "r²SCAN, with Bader's analysis of the density", "program": "our DFT code", "known_error": "In our tests on over 100 crystals, our DFT code's and VASP's mean charges of an element differed by 0.01 e in the median, and by about 0.3 e at most, in perchlorates, where our DFT code's match a calculation with all the electrons."}, "notes": ["Sites are numbered by element in the order of the structure's list, and are given only where an element's atoms differ by 0.05 e or more.", "A Bader charge is not an oxidation state: in a salt it's usually smaller, and in an alloy it also counts how the atoms share the space.", "Our own script averages the atoms' charges, and gives any maximum of the density on a bond between two like atoms of a non-metal or metalloid to those atoms.", "Electrons between the atoms, as in an electride, count as an atom's unless the density has a maximum there.", "The values leave out spin–orbit coupling."], "values": {"mean_charges_e": {"Ta": 1.51, "Rh": -0.65}, "charges_of_unlike_sites_e": {"Ta1": 1.57, "Ta2": 1.49, "Rh1": -0.58, "Rh2": -0.75, "Rh3": -0.67, "Rh4": -0.56}, "mean_basin_volumes_Å3": {"Ta": 12.5, "Rh": 15.7}}, "structure": {"cell": {"a": 14.17, "b": 3.897, "c": 5.483, "beta": 103.08}, "sites": [["Ta", "2a", 0, 0, 0], ["Ta", "4i", 0.1914, 0, 0.6236], ["Rh", "2c", 0, 0, 0.5], ["Rh", "4i", 0.203, 0, 0.1201], ["Rh", "4i", 0.3976, 0, 0.6856], ["Rh", "4i", 0.4023, 0, 0.1919]], "relaxed_in": "r²SCAN", "starting_structure": "a calculated one from the Alexandria database"}, "ground_state": {"method": "r²SCAN", "program": "our DFT code", "energy_above_hull_meV_per_atom": 19, "magnetic_order": "none"}, "run_times": {"this_property": ["Our DFT code, r²SCAN single point with Bader charges (10 atoms, 648 k-points): 21 s on 16 vCPUs (AMD EPYC)."]}}